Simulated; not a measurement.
{"formula": "Mg2B24C", "space_group": "P-4n2", "property": "surface energy and band edges", "of": {"face": "(1 0 0)", "terminations": ["half a plane of B, with 2 B at 0.14 Å and B at 0.33 Å beneath it as cut", "half a plane of B, with Mg2C at 0.70 Å beneath it as cut"]}, "method": {"name": "r²SCAN on a slab", "program": "dft"}, "notes": ["The cut leaves half of one plane on each side, and a face that ends in a whole plane can have very different values.", "The cut breaks 19.8 Mg–B (2.12 to 2.47 Å), 17.6 B–B (1.76 to 1.91 Å) and 4.4 B–C (1.67 Å) bonds per nm², for the two new faces together.", "The slab's two sides differ, so its energy and stress are their means, and any pair of numbers is in the order of the terminations.", "The slab is bare and stoichiometric. A learned potential (PET-OMat) chose its cut.", "The remaining notes are on the crystal's structure and ground state.", "The gap in r²SCAN is typically 20 to 30% too narrow, by our tests."], "caution": "Some of these results are doubtful; see the notes after them.", "structure": {"cell": {"a": 8.947, "c": 5.077}, "sites": [["Mg", "2a", 0, 0, 0], ["Mg", "2c", 0, 0.5, 0.25], ["B", "8i", 0.0778, 0.2407, 0.9153], ["B", "8i", 0.0797, 0.3252, 0.5985], ["B", "8i", 0.0926, 0.7692, 0.0874], ["B", "8i", 0.0985, 0.6938, 0.4164], ["B", "8i", 0.116, 0.1283, 0.6245], ["B", "8i", 0.2354, 0.2514, 0.4149], ["C", "2b", 0, 0, 0.5]], "relaxed_in": "r²SCAN", "starting_structure": "a calculated one from the Materials Project", "slab": {"atoms": 162, "thickness_A": 26.8, "surface_cell": {"a": 5.08, "b": 8.95, "gamma": 90.0}}}, "values": {"mean_surface_energy_J_per_m2": null, "ionisation_energy_eV": null, "electron_affinity_eV": null}, "ground_state": {"method": "r²SCAN", "program": "dft", "energy_above_hull_meV_per_atom": 0, "magnetic_order": "none"}, "notes_on_the_results": {"notes": ["As cut, the slab has an electric field inside, from a polar cut or from charge that passes between its sides, and it wasn't relaxed. Another termination of this face needn't have one. Such a field tilts a slab's levels, and makes its energy depend on its thickness. So its figures are unreliable, and none is given as a value."], "on_the_method": {"known_error": "None applies, since it gives no value."}}, "run_times": {"this_property": ["The learned potential PET-OMat, first guess at the structure, which DFT may not use (54 atoms): 16 s on 4 vCPUs (AMD EPYC).", "The learned potential PET-OMat, screening and relaxations of candidate slabs, 5 runs: from 9 s (at most 128 atoms) to 8.6 min (at most 200 atoms, 4 faces) on 16 vCPUs, summing to 19 min.", "r²SCAN single point, 33 runs: from 16 s (54 atoms, 108 k-points) to 9.7 min (216 atoms, 49 k-points, cell with vacuum) on 16 vCPUs (AMD EPYC), summing to 84 min.", "r²SCAN single point, 3 runs (54 atoms): from 24 s (36 k-points) to 29 s (32 k-points) on 4 vCPUs (AMD EPYC), summing to 80 s.", "r²SCAN relaxation in a fixed cell, 12 runs (cell with vacuum): from 48 s (108 atoms, 8 k-points, 8 steps) to 4.8 min (162 atoms, 24 k-points, 8 steps) on 16 vCPUs (AMD EPYC), summing to 26 min.", "r²SCAN single point with band energies, 3 runs (cell with vacuum): from 1.7 min (162 atoms, 18 k-points, bands at 22 k-points) to 4.7 min (216 atoms, 16 k-points, bands at 20 k-points) on 16 vCPUs (AMD EPYC), summing to 11 min.", "r²SCAN single point with band energies, 2 runs (54 atoms, bands at 1 k-point): 16 s (16 k-points) and 26 s (45 k-points) on 4 vCPUs (AMD EPYC).", "HSE06 single point with band energies (54 atoms, 45 k-points, bands at 1 k-point): 94 s on 16 vCPUs (AMD EPYC).", "HSE06 single point, 3 runs (108 atoms, 8 k-points, cell with vacuum): 30 to 57 min each on 16 vCPUs (AMD EPYC), summing to 2.1 h.", "HSE06 single point, 2 runs (162 atoms, cell with vacuum): 44 min (4 k-points) and 61 min (9 k-points) on 32 vCPUs (AMD EPYC).", "Together these used 127 vCPU-hours.", "These runs were for 6 cuts of its faces together."]}}